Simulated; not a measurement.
{"formula": "Lu2Si2O7", "space_group": "C2/m", "property": "point defect", "of": {"defect": "P on Si's site"}, "method": {"name": "r²SCAN supercell at one k-point, searched from several starting structures in PBEsol, corrected for its size, and set against HSE06's band edges, with the energies of the states that are stable or nearly so from a larger supercell of 132 atoms", "program": "VASP 6.6.1, with our DFT code for the band edges and the permittivity, and pydefect 0.10.1 for the correction", "known_error": "Twenty donors' levels were 0.15 eV from measured ones on average, but the seven deeper than 0.1 eV were 0.4 off and the worst 1.4; formation energies were 0.5 eV off for Schottky and Frenkel pairs, nearly all in halides, and a like calculation of neutral oxygen vacancies was 0.8 eV off; those tests had no larger supercell."}, "notes": ["Charges from +1 to −1 were calculated, in a supercell of 66 atoms whose images lie 9.5 Å apart. There, at one mean-value k-point, away from Γ, VASP relaxed twelve defect structures with PBEsol, and then, with r²SCAN, the best at each charge that the defect held. A relaxation stops, often at its first step in the second functional, once it is predicted to gain under 4 meV more in the first or 8 meV in the second, and that gain is counted. One that runs out of steps may have up to 50 meV left. The size correction (after Kumagai and Oba) uses a static permittivity of 7.8 to 9.3 by axis.", "The remaining notes are on the crystal's structure and ground state.", "The gap in r²SCAN is typically 20 to 30% too narrow, by our tests."], "caution": "Some of these results are doubtful; see the notes after them.", "structure": {"cell": {"a": 6.758, "b": 8.831, "c": 4.727, "beta": 102.09}, "sites": [["Lu", "4g", 0, 0.3076, 0], ["Si", "4i", 0.22, 0, 0.4113], ["O", "2c", 0, 0, 0.5], ["O", "4i", 0.3846, 0, 0.7153], ["O", "8j", 0.2362, 0.1515, 0.2197]], "relaxed_in": "r²SCAN", "starting_structure": "a measured one from the Crystallography Open Database"}, "values": {"host_band_gap_eV": 6.54, "stable_charges": [1, -1], "transition_levels": [{"charges": "+1/-1", "above_valence_band_eV": 5.29, "below_conduction_band_eV": 1.25}], "formation_energy_with_fermi_level_at_valence_band_top_eV": {"+1": -3.15, "-1": 7.42}, "formation_energy_with_fermi_level_in_mid_gap_eV": 0.12, "growth_for_these_energies": {"favours_the_defect": "most", "chemical_potentials_from_elements_at_0_K_eV": {"P": 0.0, "Si": -1.55}, "in_equilibrium_with": ["elemental P", "solid LuPO₄ from the Materials Project", "solid Lu₂SiO₅ from the Materials Project"]}}, "ground_state": {"method": "r²SCAN", "program": "our DFT code", "energy_above_hull_meV_per_atom": 0, "magnetic_order": "none"}, "notes_on_the_results": {"notes": ["Aligned by the mean electrostatic potential, HSE06's valence-band top lies 0.88 eV below r²SCAN's, and its conduction-band bottom 0.34 eV above r²SCAN's, whose gap is 5.31 eV with the supercell's settings. Unless it is said below, a deep level stays put while those edges move, so its depth changes by that edge's shift.", "With r²SCAN, VASP also relaxed the states that are stable or nearly so in a larger supercell, of 132 atoms whose images lie 12.6 Å apart, and corrected them likewise. That changed their energies by +0.02 eV at +1, +0.01 eV at 0, −0.01 eV at 0 with the electron trapped and 0.00 eV at −1. The results include those changes, while the structures, the relaxation that follows a capture and any other state's energy are the first cell's. Counting from the valence-band top, the first cell alone gave (+1/−1) at 5.30 eV.", "The level (+1/−1) takes more than one electron at once (negative U), and there the charge 0 lies 0.16 eV higher with its electron self-trapped (and its self-interaction taken out).", "At a charge of +1, it has 4 O at 1.54 Å, where Si had 4 O at 1.63 Å. At a charge of −1, it has 3 O at 1.64 Å, where Si had 4 O at 1.63 Å (of which 1 O is now 2.23 Å away), and lies 0.3 Å off the site, and one O atom has moved 1.2 Å off its site.", "The following capture's numbers are only for information, and aren't settled, since one of its two states is never stable. At a charge of 0 the defect can capture a hole from the valence-band top, which frees 5.45 eV. The atoms then move, by 5.4 amu^½ Å in mass-weighted distance, and give 3.43 eV to phonons, so the emission peaks at 2.02 eV. Of that relaxation, 0.43 eV is the correction for the cell's size, mostly for the ions' polarisation beyond it. The motion and its forces are only those within the cell. By the forces that set off that motion, the phonons' mean energy is 58 meV, and so the Huang–Rhys factor is 59. That makes the band 1.05 eV wide at half its height in the cold, and 1.17 eV at 300 K. The two states' parabolas cross 0.30 eV up, which is the classical barrier to capture without light. Any error in HSE06's gap passes into these energies. This capture is at the level (+1/0), 5.45 eV above the valence-band top and 1.09 eV below the conduction-band bottom. That isn't among the levels above, since the state at a charge of 0 misses being stable by 0.16 eV where it comes nearest. In that state the electron traps itself. 30% of its orbital is on one P, with 46% in all on two O nearby. The P's 4 bonds to O, of 1.54 Å, lengthen by between 0.05 and 0.24 Å. At one O, the angle between its two bonds closes from 179° to 127°.", "With the Fermi level at the valence-band top, the formation energy is 2.30 eV at a charge of 0. By these runs that charge is never stable.", "O₂ is taken as no richer than at 1000 K and 1 bar, and all else is at 0 K. With the Fermi level less than 3.15 eV above the valence-band top its energy is below zero, so it would form until it had pushed the Fermi level back.", "Only the nearest neighbours are listed, so longer bonds may be left out. HSE06 often makes so wide a gap too narrow, by a few tenths of an eV or, in the widest, by over 2 eV, so levels may lie further from one edge or both than is given, and one just inside the true gap may be missed. The edges' error also passes into the formation energies of charged states, and of those with a shallow or localised carrier."]}, "run_times": {"this_property": ["Our DFT code, r²SCAN single point (11 atoms, 75 k-points): 6 s on 4 vCPUs (Intel Xeon 6975P-C).", "Our DFT code, HSE06 single point with band energies (11 atoms, 36 k-points, bands at 4 k-points): 41 s on 16 vCPUs (AMD EPYC).", "Our DFT code, r²SCAN single point with band energies (11 atoms, 144 k-points, bands at 4 k-points): 12 s on 4 vCPUs (AMD EPYC).", "Our DFT code, r²SCAN DFPT Γ-point phonons, permittivity and Born charges with their ground state (11 atoms, 75 k-points, further k-points of its own for the field's response): 27 s on 16 vCPUs (AMD EPYC).", "pydefect, finite-size charge corrections, 19 runs: 2 to 5 s each on 4 vCPUs, summing to 44 s.", "Its runs, timed or not, include those on the perfect crystal, and any on an element, but not those behind its hull of competing phases."]}}